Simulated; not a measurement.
{"material": "amorphous SiO₂/largely crystalline HfO₂ with an oxide layer of 75% B and 25% Pm", "family": "dipole layers between amorphous silica and largely crystalline hafnia", "design": {"dopant": "B", "codopant": "Pm", "share": 25}, "added_cations_1e14_per_cm2": {"B": 5.44, "Pm": 1.81}, "method": "Learned potentials made this structure. NEP89 quenched the two films, and PET-MAD relaxed them, and then, with every mass set to 25 u, melted the middle of the stack at 5000 K, held it at 3200 K for 4.5 ps, cooled it to 1400 K in 9 ps and then to 100 K, and relaxed it. r²SCAN in our DFT code at 500 eV (PAW, Γ point, dipole correction) then relaxed it for up to 12 steps, towards 0.12 eV/Å. Atoms tagged 0 stayed where the potentials put them, and those tagged 2 moved as one body. The undoped stacks' and crystalline oxides' values were calculated beforehand in our DFT code, with the same PAW files. A threshold shift is the vacuum step of a blank, which is the same stack with a layer of HfO₂, less this stack's. The learned potential is poor for open 4f shells, so it melted La in place of Pm, and only the DFT relaxation tells the two apart. There Pm is trivalent, with its 4f electrons held in the core, so their levels are left out of the gap.", "check_against_measurements": "This method missed its check: for six elements, differences between mean shifts were 0.32 V off, where 0.25 was allowed and predicting no change gives 0.44. That supports a large change's direction, and not its size. The other quantities are unchecked. No measured shift was compared for B. No measured shift was compared for Pm.", "limits": "There is no silicon channel, gate metal or fixed charge, and the layer was put at the interface by hand. The potentials have no explicit long-range electrostatics. PET-MAD's energies favour large dipoles more than r²SCAN's do, so it probably exaggerates differences between layers. The slab's free faces can set its gap. The melt's height is fixed by an assumed volume for each oxide, which the added thickness mostly repeats.", "note": "This is one small glass. Its step scatters from glass to glass by 0.6 to 1.2 V, depending on the layer, so only the mean of many is a prediction. A state's shares are as our DFT code divides it among the atoms, and another division would give other shares.", "caution": "Some of these results are doubtful; see the notes after them.", "zero_of_the_shifts": "The blank only adds HfO₂ to HfO₂, which should shift nothing, yet its vacuum step lies 0.26 ± 0.05 V from that of the stack with no layer, for an unknown cause. So the zero of these shifts is unsure by about that much, and those from the blank were mostly more negative than the measured ones.", "threshold_shift_of_all_cells_V": {"mean": -0.311, "standard_error": 0.077, "cells": 128, "mean_from_the_stack_with_no_layer": -0.047}, "r2SCAN": {"vacuum_step_hafnia_less_silica_eV": -1.993, "slab_gap_eV": 3.918, "highest_filled_state_shares": {"O": 0.93, "Si": 0.0, "Hf": 0.03, "B": 0.02, "Pm": 0.02}, "lowest_empty_state_shares": {"O": 0.4, "Si": 0.0, "Hf": 0.6, "B": 0.0, "Pm": 0.0}, "threshold_shift_V": 0.822, "largest_force_left_eV_per_angstrom": 0.099, "dopants": {"B": {"effective_coordination_number": 2.82, "oxygen_bond_angstrom": 1.37, "share_of_its_oxygens_on_Si": 0.0, "share_of_its_oxygens_on_Hf": 0.75}, "Pm": {"effective_coordination_number": 4.3, "oxygen_bond_angstrom": 2.28, "share_of_its_oxygens_on_Si": 0.25, "share_of_its_oxygens_on_Hf": 0.25}}, "Si_O_Si_bridges": 47, "oxygens_on_one_Si": 2, "O_O_bonds": 0}, "structure_from_the_learned_potentials": {"cell_angstrom": [10.5, 10.5, 29.0], "elements": "O O O O O Si Si O O O O O O O Si O O Si O O O Si Si Si Si O O Si O O O Si O Si O O O O O O O Si O O O Si O Si O O Si Si O O Si O Si O O Si Si O O O Si O Si O O Si O Si Hf Hf Hf Hf Hf O O O O Hf O O Hf O Hf Hf Hf O O O O Hf O Hf O O O O O O O O O O O O O O O Hf Hf O Hf O Hf O O O Hf O Hf O O O O Hf O Hf O Hf Hf Hf O O O O O O O O O Hf O B B O Pm O B O O O O O O B O O B O B Pm", "tags": "11101111001111100001111010001011000001101101100001000001001011000110000121212121212221212211122211122221221121121221221211112211111121221221221111111111111111111111", "positions_angstrom": [[1.974, 0.226, 13.465], [2.327, 7.5, 10.421], [2.227, 4.528, 10.106], [6.349, 4.383, 5.854], [6.895, 9.015, 9.314], [3.132, 7.169, 11.783], [2.005, 4.372, 11.705], [6.417, 5.188, 11.656], [3.03, 7.819, 6.206], [0.044, 4.913, 8.584], [10.414, 0.227, 10.108], [8.213, 3.529, 12.178], [8.106, 10.339, 11.303], [2.499, 5.788, 12.382], [2.876, 10.102, 12.303], [4.617, 9.996, 6.375], [5.6, 1.878, 5.86], [1.66, 4.864, 8.641], [2.139, 3.711, 7.608], [0.986, 6.546, 19.641], [7.268, 7.736, 11.548], [6.741, 3.621, 11.516], [2.459, 8.857, 9.533], [7.954, 4.515, 6.118], [6.186, 6.626, 11.022], [3.749, 8.804, 8.555], [10.024, 2.492, 7.54], [2.183, 3.877, 5.988], [6.628, 3.036, 9.985], [4.959, 3.397, 7.933], [3.178, 7.006, 15.933], [9.66, 3.123, 11.573], [3.728, 3.622, 5.558], [8.817, 10.15, 6.254], [9.662, 0.844, 5.523], [1.021, 2.878, 5.392], [1.15, 9.013, 8.553], [5.591, 2.832, 12.339], [6.365, 6.484, 9.413], [2.187, 6.271, 8.045], [0.422, 4.084, 11.976], [4.21, 2.19, 11.784], [5.723, 0.973, 8.333], [9.337, 8.446, 9.926], [2.577, 10.018, 10.686], [6.803, 7.678, 8.405], [1.872, 5.429, 5.579], [10.202, 9.527, 9.037], [5.679, 7.827, 7.236], [5.427, 4.526, 15.23], [5.149, 3.364, 6.306], [10.038, 2.383, 5.912], [9.385, 9.998, 7.756], [8.171, 4.303, 7.734], [5.798, 0.552, 6.751], [4.212, 2.152, 10.164], [9.48, 3.697, 8.482], [8.848, 3.365, 5.372], [9.957, 1.662, 12.162], [4.233, 8.568, 7.041], [7.903, 8.902, 10.596], [9.394, 3.119, 9.973], [7.244, 10.468, 6.371], [8.555, 5.945, 5.602], [9.135, 7.288, 6.321], [3.021, 8.492, 12.762], [5.414, 2.376, 9.102], [8.223, 7.359, 7.68], [0.26, 7.228, 6.499], [1.817, 6.752, 6.534], [8.934, 8.699, 5.52], [9.711, 0.172, 11.593], [0.918, 1.325, 23.192], [5.019, 4.925, 19.5], [3.512, 3.075, 22.107], [10.3, 8.348, 19.457], [8.761, 6.575, 22.084], [5.16, 2.175, 15.23], [2.396, 4.824, 21.811], [6.78, 1.713, 18.503], [7.641, 4.826, 21.799], [5.097, 6.086, 16.249], [4.883, 3.079, 23.58], [7.325, 10.069, 23.617], [6.177, 1.323, 23.203], [1.089, 3.076, 19.727], [3.513, 6.577, 22.104], [8.1, 3.177, 17.706], [8.759, 10.075, 22.083], [2.07, 3.073, 23.628], [1.125, 1.06, 17.687], [1.094, 8.314, 17.806], [4.031, 5.383, 17.749], [6.178, 4.825, 23.2], [10.127, 3.075, 23.559], [0.922, 4.822, 23.194], [1.031, 10.06, 19.739], [6.029, 7.691, 17.579], [0.055, 0.828, 15.603], [4.922, 1.331, 21.622], [4.923, 8.325, 21.62], [7.326, 6.575, 23.615], [2.068, 6.575, 23.62], [9.477, 7.296, 14.905], [7.642, 8.324, 21.796], [10.17, 1.328, 21.602], [6.212, 9.886, 19.417], [9.016, 3.051, 19.807], [10.17, 8.329, 21.604], [6.556, 4.676, 18.184], [4.284, 3.081, 19.847], [6.179, 8.322, 23.199], [7.749, 6.505, 18.404], [7.326, 3.076, 23.617], [0.922, 8.326, 23.191], [6.275, 6.63, 19.824], [3.511, 10.078, 22.103], [4.882, 10.078, 23.575], [9.228, 1.229, 17.719], [2.067, 10.076, 23.624], [2.422, 9.988, 18.244], [6.773, 9.738, 16.563], [4.987, 1.227, 19.36], [8.707, 8.36, 18.093], [10.128, 6.576, 23.558], [4.882, 6.577, 23.58], [9.055, 5.008, 17.98], [5.036, 8.262, 19.564], [5.026, 8.331, 15.59], [2.332, 6.634, 18.147], [2.055, 3.439, 15.956], [10.476, 4.707, 19.48], [8.759, 3.076, 22.084], [0.027, 1.432, 19.532], [2.394, 1.327, 21.809], [10.17, 4.823, 21.606], [2.833, 9.45, 15.915], [2.397, 8.329, 21.81], [4.92, 4.83, 21.621], [3.725, 10.073, 19.981], [10.126, 10.081, 23.557], [7.641, 1.324, 21.805], [7.395, 6.39, 15.995], [7.795, 10.307, 18.252], [1.181, 4.931, 17.626], [1.086, 3.808, 16.774], [3.58, 8.331, 15.834], [4.137, 0.676, 12.372], [3.069, 1.518, 15.354], [10.396, 3.011, 16.898], [5.952, 3.224, 15.442], [3.615, 8.299, 18.162], [9.007, 10.154, 19.927], [3.864, 0.888, 17.77], [7.235, 3.135, 15.962], [10.191, 9.539, 12.596], [4.7, 7.055, 11.455], [0.032, 1.484, 16.796], [3.665, 6.502, 19.952], [9.0, 6.613, 19.987], [8.44, 6.826, 15.396], [2.932, 3.127, 12.252], [5.987, 8.692, 16.562], [0.461, 9.325, 14.649]]}, "structure_after_r2SCAN": {"cell_angstrom": [10.5, 10.5, 29.0], "elements": "O O O O O Si Si O O O O O O O Si O O Si O O O Si Si Si Si O O Si O O O Si O Si O O O O O O O Si O O O Si O Si O O Si Si O O Si O Si O O Si Si O O O Si O Si O O Si O Si Hf Hf Hf Hf Hf O O O O Hf O O Hf O Hf Hf Hf O O O O Hf O Hf O O O O O O O O O O O O O O O Hf Hf O Hf O Hf O O O Hf O Hf O O O O Hf O Hf O Hf Hf Hf O O O O O O O O O Hf O B B O Pm O B O O O O O O B O O B O B Pm", "tags": "11101111001111100001111010001011000001101101100001000001001011000110000121212121212221212211122211122221221121121221221211112211111121221221221111111111111111111111", "positions_angstrom": [[1.925, 0.153, 13.472], [2.339, 7.47, 10.4], [2.227, 4.519, 10.104], [6.349, 4.383, 5.854], [6.897, 9.006, 9.324], [3.133, 7.138, 11.763], [2.009, 4.34, 11.698], [6.402, 5.154, 11.644], [3.03, 7.819, 6.206], [0.044, 4.913, 8.584], [10.39, 0.259, 10.066], [8.213, 3.508, 12.17], [8.105, 10.318, 11.31], [2.508, 5.758, 12.377], [2.841, 10.06, 12.299], [4.617, 9.996, 6.375], [5.6, 1.878, 5.86], [1.66, 4.864, 8.641], [2.139, 3.711, 7.608], [0.654, 6.281, 19.473], [7.27, 7.707, 11.54], [6.738, 3.587, 11.512], [2.454, 8.838, 9.526], [7.954, 4.515, 6.118], [6.188, 6.597, 11.012], [3.749, 8.804, 8.555], [10.024, 2.492, 7.54], [2.183, 3.877, 5.988], [6.633, 3.017, 9.979], [4.959, 3.397, 7.933], [2.816, 6.804, 15.709], [9.663, 3.102, 11.571], [3.728, 3.622, 5.558], [8.817, 10.15, 6.254], [9.662, 0.844, 5.523], [1.021, 2.878, 5.392], [1.15, 9.013, 8.553], [5.601, 2.775, 12.336], [6.363, 6.476, 9.405], [2.187, 6.271, 8.045], [0.427, 4.058, 11.985], [4.204, 2.149, 11.796], [5.723, 0.973, 8.333], [9.345, 8.44, 9.925], [2.527, 9.988, 10.69], [6.803, 7.678, 8.405], [1.872, 5.429, 5.579], [10.202, 9.527, 9.037], [5.679, 7.827, 7.236], [5.18, 4.36, 15.027], [5.149, 3.364, 6.306], [10.038, 2.383, 5.912], [9.385, 9.998, 7.756], [8.171, 4.303, 7.734], [5.798, 0.552, 6.751], [4.218, 2.138, 10.172], [9.48, 3.697, 8.482], [8.848, 3.365, 5.372], [9.953, 1.636, 12.163], [4.233, 8.568, 7.041], [7.91, 8.88, 10.599], [9.403, 3.112, 9.973], [7.244, 10.468, 6.371], [8.555, 5.945, 5.602], [9.135, 7.288, 6.321], [2.999, 8.45, 12.753], [5.41, 2.371, 9.103], [8.223, 7.359, 7.68], [0.26, 7.228, 6.499], [1.817, 6.752, 6.534], [8.934, 8.699, 5.52], [9.713, 0.164, 11.553], [0.574, 1.049, 23.007], [4.688, 4.652, 19.299], [3.168, 2.799, 21.922], [9.958, 8.076, 19.277], [8.416, 6.299, 21.899], [4.828, 2.019, 15.08], [2.052, 4.548, 21.626], [6.455, 1.436, 18.324], [7.297, 4.55, 21.614], [4.735, 5.904, 16.008], [4.539, 2.803, 23.396], [6.981, 9.794, 23.432], [5.833, 1.048, 23.018], [0.742, 2.811, 19.574], [3.169, 6.301, 21.919], [7.789, 2.911, 17.524], [8.414, 9.799, 21.898], [1.725, 2.797, 23.443], [0.818, 0.798, 17.525], [0.758, 8.048, 17.649], [3.746, 5.175, 17.534], [5.834, 4.549, 23.016], [9.783, 2.799, 23.374], [0.578, 4.547, 23.009], [0.685, 9.791, 19.582], [5.675, 7.423, 17.38], [-0.256, 0.58, 15.439], [4.578, 1.055, 21.437], [4.579, 8.049, 21.435], [6.982, 6.299, 23.43], [1.724, 6.3, 23.436], [9.188, 7.432, 14.86], [7.298, 8.049, 21.611], [9.826, 1.052, 21.417], [5.872, 9.609, 19.231], [8.676, 2.787, 19.63], [9.826, 8.053, 21.419], [6.266, 4.366, 18.07], [3.955, 2.808, 19.659], [5.835, 8.047, 23.014], [7.416, 6.226, 18.22], [6.982, 2.8, 23.432], [0.577, 8.05, 23.006], [5.932, 6.363, 19.635], [3.167, 9.802, 21.918], [4.538, 9.802, 23.39], [8.916, 0.949, 17.551], [1.723, 9.8, 23.44], [2.083, 9.72, 18.092], [6.459, 9.474, 16.394], [4.665, 0.956, 19.18], [8.366, 8.09, 17.937], [9.784, 6.3, 23.373], [4.538, 6.301, 23.395], [8.74, 4.751, 17.786], [4.699, 7.984, 19.378], [4.67, 8.146, 15.419], [1.995, 6.371, 17.976], [1.756, 3.167, 15.821], [10.138, 4.448, 19.296], [8.415, 2.8, 21.899], [-0.31, 1.167, 19.359], [2.05, 1.052, 21.624], [9.826, 4.548, 21.421], [2.475, 9.236, 15.786], [2.053, 8.053, 21.626], [4.576, 4.554, 21.436], [3.385, 9.81, 19.801], [9.782, 9.805, 23.372], [7.297, 1.049, 21.621], [7.177, 6.256, 15.831], [7.462, 10.049, 18.082], [0.876, 4.664, 17.47], [0.784, 3.531, 16.628], [3.233, 8.124, 15.658], [4.1, 0.626, 12.352], [2.814, 1.288, 15.351], [10.092, 2.744, 16.77], [5.658, 3.04, 15.262], [3.278, 8.037, 17.978], [8.66, 9.885, 19.756], [3.539, 0.622, 17.596], [6.935, 2.923, 15.786], [10.238, 9.473, 12.459], [4.705, 7.027, 11.461], [-0.277, 1.223, 16.634], [3.322, 6.227, 19.764], [8.666, 6.322, 19.803], [8.185, 6.842, 15.298], [2.932, 3.099, 12.236], [5.65, 8.448, 16.392], [0.324, 9.201, 14.502]]}, "notes_on_the_results": {"known_limit": "Where our DFT code holds a lanthanide's 4f shell in the core, it uses pslibrary's PAW files with an added f projector. That projector was set by agreement with VASP, so a repeat in VASP isn't wholly independent. "}, "run_times": ["melt and quench of 2 cells with the learned potential PET-MAD, 64 runs (164 atoms): 3,337 to 7,454 s each on 4 vCPUs (AMD EPYC).", "r²SCAN relaxation in our DFT code, 128 runs (164 atoms): 127 to 736 s each on 16 vCPUs (AMD EPYC, Intel Xeon).", "HSE06 single point in our DFT code, 4 runs (164 atoms): 388 to 731 s each on 16 vCPUs (AMD EPYC, Intel Xeon)."]}